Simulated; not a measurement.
{"formula": "HfGaAl", "space_group": "Imma", "property": "orbital make-up of the electronic states", "method": {"name": "r²SCAN, with Löwdin's projections of the states", "program": "our DFT code", "known_error": "In our tests on 61 crystals, our DFT code and VASP agreed within 0.05 eV on a centre and 1 point on a share nine times in ten, but another choice of orbitals often changes a share by 10 to 60% of itself, and typically moves a centre by 0.1 eV, or by 0.3 for an early metal's d and 0.7 for a metal's p."}, "notes": ["Our DFT code projects the states on free atoms' orbitals, made orthogonal by Löwdin's method, and our own script averages over energy, so counts and shares are approximate.", "A shell's centre is the mean energy of the middle 80% of its filled states, over all its element's atoms, and its marks are the means around their 10% and 90% points. Its count includes its share of the bonds, so a formally empty shell has one too.", "Energies are from the Fermi level, and states are counted down to −17 eV. A shell may have gaps between its marks, so its centre is a mean and needn't be a level. Weight in a distant band can pull a mark far out, and the centre too.", "Densities of states are of both spins, and are converged to about 5%, except beside narrow peaks and in dips. Those at the Fermi level are averaged over about 0.1 eV, so beside a steep edge they take in its tail.", "The rest of the states lies in shells that aren't named, such as most elements' outer s, or in no orbital, as between the atoms. Most metals' empty p shells aren't projected on, so their neighbours' counts and shares take in part of that weight.", "These states are calculated without spin–orbit coupling, which would split Hf 5d."], "values": {"filled_shells": {"Hf 5d": {"electrons_per_atom": 3.2, "centre_eV": -2.14, "lower_mark_eV": -6.0, "upper_mark_eV": -0.4}, "Ga 4s": {"electrons_per_atom": 0.9, "centre_eV": -7.67, "lower_mark_eV": -11.0, "upper_mark_eV": -3.0}, "Ga 4p": {"electrons_per_atom": 2.3, "centre_eV": -4.36, "lower_mark_eV": -9.0, "upper_mark_eV": -1.4}, "Al 3p": {"electrons_per_atom": 2.2, "centre_eV": -4.46, "lower_mark_eV": -9.5, "upper_mark_eV": -1.5}}, "states_at_the_fermi_level_per_eV_per_atom": 0.21, "mean_states_per_eV_per_atom_in_ranges_from_the_fermi_level": {"−1.5 to 0 eV": 0.44, "−0.3 to 0 eV": 0.41, "0 to 0.3 eV": 0.17, "0 to 1.5 eV": 0.43}, "shares_at_the_fermi_level_percent": {"Hf 5d": 80, "Ga 4p": 6, "Al 3p": 4, "Ga 4s": 2, "the rest": 9}, "states_at_the_fermi_level_per_eV_per_atom_of_its_element": {"Hf 5d": 0.51, "Ga 4s": 0.013, "Ga 4p": 0.036, "Al 3p": 0.024}}, "structure": {"cell": {"a": 5.23, "b": 5.211, "c": 7.365}, "sites": [["Hf", "4e", 0, 0.25, 0.6215], ["Ga", "4a", 0, 0, 0], ["Al", "4c", 0.25, 0.25, 0.25]], "relaxed_in": "r²SCAN", "starting_structure": "a calculated one from the Alexandria database"}, "ground_state": {"method": "r²SCAN", "program": "our DFT code", "energy_above_hull_meV_per_atom": 27, "magnetic_order": "none"}, "notes_on_the_results": {"notes": ["Within 1.5 eV of the Fermi level the density of states, per eV and atom and averaged over about 0.1 eV, is highest (0.69) at the upper end of that range. Within 1.5 eV of the Fermi level it is lowest (0.15) at +0.10 eV."]}, "run_times": {"this_property": ["Our DFT code, r²SCAN single point with density of states (6 atoms, 10×10×10 k-mesh, 18×18×18 k-mesh for the density of states): 58 s on 16 vCPUs (Intel Xeon)."]}}